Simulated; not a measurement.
{"fragment": "SiH3N(CH3)2", "formula": "SiC2H9N", "covered_by": "CO*, 4 in the cell, or 3.0 a nm²", "face": "Mo₃Si(110)", "about": "Part of a network of reactions for the thermal atomic layer deposition of Mo3Si on itself. The slab was cut from the crystal at rev-vdW-DF2's lattice (a = 4.891 Å), and is 6.7 Å thick, with its lowest 44% of atoms held and Si outermost. In rev-vdW-DF2 it had the lowest surface energy of 15 endings of 5 low-index faces that aren't polar, each in its smallest cell, at chemical potentials midway between those of the film's equilibria with its two neighbouring solids. In rev-vdW-DF2's tests of this slab with Cl, CO and an adatom, a finer k-mesh than the energies' moved an energy of adsorption by up to 0.008 eV (0.5%), a wider cell (where the site was the same) by 0.005 eV (0.3%), and more held layers by 0.05 eV (3.1%), where the percentages are of those energies' mean size.", "method": "Plane-wave PAW DFT in our DFT code. rev-vdW-DF2 made the structures and vibrations, from starts that learned potentials proposed, and r²SCAN+rVV10, optB88-vdW and RPBE are single points on those structures. optB88-vdW is close kin to rev-vdW-DF2, so their agreement shows little. RPBE has no dispersion, so it binds large fragments too weakly, to the slab and to each other. A star marks what is adsorbed. Energies are electronic, with no zero-point energy unless they say so. PET-MAD ran with D3 dispersion. The slab is Mo48Si24, with its lowest 32 atoms held, in a cell of 1.35 nm² by 27.5 Å, with a dipole correction. Its k-mesh is 2×2 shifted for structures and 3×3 shifted for energies, which are extrapolated from a Gaussian smearing of 0.2 eV. Each energy had a search for lower electronic states. rev-vdW-DF2's also tested for a magnet, and the other methods have spin only where it found one. In a bond or a structure the slab's atoms are marked (s) and the layer's (l), and z is from the slab's highest atom under the layer alone. Atoms count as bonded within 1.22 times the sum of their covalent radii plus 0.1 Å, and hollows of different stacking aren't told apart. Wavenumbers are with the slab held still, so by the reduced mass the stretch of a bond to one of its atoms is too low, by up to about half where that atom is much the lighter. The layer is held still too, so the stretch of a heavy atom's bond to one of its light atoms can be several times too low. The layer's copies are spectators, and whatever the equation names is added to them. Every structure has that same count, which stay whole on the slab but are arranged anew, and its energy is taken against the layer alone, as its own search arranged it, which needn't be the lowest way. What is added can squeeze the spectators into the rest of a small cell, which can cost more than on a wide face at this coverage. Only a metal atom that is added, bare or in a complex, may bond to spectators, and not if one of its ligands is their like. Any other bond to one counts as another species, and so as another step. Whether such a layer would form, or last at a process's temperature, isn't tested here.", "the_layer_alone_in_rev-vdW-DF2": {"copies_by_their_bonds": {"C to 1 Mo": 4}}, "known_errors": ["Against 9 binding energies of H, O and small molecules on Ru, Rh and Ir, derived from measurements, the mean absolute error was 0.33 eV (29% of the mean size) in rev-vdW-DF2, 0.49 (43%) in r²SCAN+rVV10, 0.33 (29%) in optB88-vdW and 0.29 (25%) in RPBE. In rev-vdW-DF2, all of them were too strong. RPBE's error is mostly that of NH₃ and two alkanes, which it binds too weakly or not at all. In rev-vdW-DF2, 7 differences between them of over 0.2 eV (0.61 on average) were 25% off, and 100% had the right sign. So rev-vdW-DF2 missed our pass mark (0.2 eV and 25%, with differences under 50% off and 85% right in sign). Trends between faces are barely tested. No measured case had a halogen, a precursor or a large ligand, or was on Mo or a compound.", "That check is of clean faces. Among spectators only two values were checked, water's binding among O on Ru and CO's barrier to burning among O on Rh (with 0.44 of a layer, against the measured 0.5), and the mean absolute error was 0.18 eV (20% of the mean size) in rev-vdW-DF2, 0.33 (37%) in r²SCAN+rVV10, 0.18 (21%) in optB88-vdW and 0.27 (30%) in RPBE. These are too few for a pass.", "A lower arrangement may exist. A fragment that is no step's reactant has seldom had such a start.", "Of 161 random states and tops on covered faces, a search twice as long from another seed found one lower by over 0.1 eV for 29 (18%), by 1.12 eV at most, and only a higher one for 25. It found one for 1 of the 2 that had none.", "In 14 random cases with no spin in the narrower cells, VASP's r²SCAN+rVV10 gave the saddles' heights over their two ends within 0.008 eV of this program's on average (1.0% of their mean size), and 0.04 eV at worst."], "search": "The learned potential PET-MAD relaxed 56 starts, and then 32 changes to the lowest. The starts brought the free molecule down onto the layer or into a hole in it, or took its poses from the clean face, so a lower form may lie behind a barrier. Another learned potential relaxed the lowest again. DFT relaxed 3 of the proposed structures.", "reaction": "SiH3N(CH3)2(g) → SiH3N(CH3)2*", "its_energy_eV": {"covered": {"rev-vdW-DF2": -2.3, "r²SCAN+rVV10": -2.49, "optB88-vdW": -2.15, "RPBE": -1.03, "range": "1.46 eV, 73% of their mean size (0.34 eV without RPBE)", "signs": "agree"}, "clean": {"rev-vdW-DF2": -2.26, "r²SCAN+rVV10": -2.46, "optB88-vdW": -2.1, "RPBE": -1.1}}, "rise_from_the_clean_face_eV": {"rev-vdW-DF2": -0.03, "r²SCAN+rVV10": -0.03, "optB88-vdW": -0.05, "RPBE": 0.08, "range": "0.13 eV, of values near zero (0.02 eV without RPBE)", "signs": "differ, but only by RPBE's"}, "entrance": "PET-MAD pressed the molecule through the layer onto the slab and lifted it off in several ways, and DFT relaxed only the highest point of the lowest one or two, with the height of its centre held and springs that keep its bonds from stretching far, which can raise it. A point whose layer then moved by over 0.8 Å is passed over, so the easiest way in may be lower. It lay 2.9 Å from the slab, and at -0.41 eV against the free molecule in rev-vdW-DF2. So no clear barrier over the gas was seen, but the potential may hide one further in.", "in_rev-vdW-DF2": {"bonded": "N to 1 Si; Si to 2 Mo and 2 Si; H to 1 Mo (×2)", "bonded_on_the_clean_face": "N to 1 Si; Si to 2 Mo and 2 Si; H to 1 Mo (×2)", "bonds_to_the_slab_Å": {"N5–Si(s)": [1.99], "Si10–Mo(s)": [2.52, 2.59], "Si10–Si(s)": [2.59, 2.72], "H11–Mo(s)": [1.82], "H12–Mo(s)": [1.82]}, "own_bonds_Å": {"C1–N5": 1.49, "N5–C6": 1.48, "N5–Si10": 1.89, "Si10–H11": 1.72, "Si10–H12": 1.7, "Si10–H13": 1.49}, "bader_charge_e": -0.51, "bader_charges_e": {"C1": 0.28, "N5": -1.5, "C6": 0.28, "Si10": 1.89}, "work_function_eV": {"the_layer_alone": 5.27, "with_it": 4.6}, "wavenumbers_cm-1": "92 116 151 197 217 218 231 311 333 363 425 533 592 682 708 735 880 1008 1036 1072 1104 1143 1156 1205 1381 1408 1425 1432 1446 1450 1525 1557 2134 2924 2936 2996 3007 3015 3046", "to_the_nearest_spectators_Å": ["H3–O(l) 2.52", "Si10–C(l) 3.78", "H12–C(l) 4.75"], "structure_Å": "C1 0.00 0.00 2.69; H2 -0.87 0.26 2.08; H3 0.03 -1.09 2.83; H4 -0.09 0.48 3.67; N5 1.24 0.45 2.01; C6 2.42 -0.05 2.76; H7 2.41 0.35 3.79; H8 2.39 -1.15 2.80; H9 3.35 0.26 2.26; Si10 1.26 2.29 1.56; H11 2.98 2.36 1.38; H12 -0.42 2.31 1.31; H13 1.18 3.00 2.87; Si(s) 1.33 0.18 0.05; Mo(s) -0.30 2.23 -0.50; Mo(s) 2.81 2.45 -0.43; Si(s) 1.26 4.49 -0.03; O(l) -1.21 -3.27 2.73; C(l) -1.11 5.23 1.58; C(l) -4.33 5.00 1.58"}, "run_times": ["a search for a fragment's layers with the learned potential PET-MAD (112 atoms): 2,717 s on 16 vCPUs (AMD EPYC).", "anneals by molecular dynamics, and relaxations with a learned potential, and not DFT (80 atoms): 145 s on one shared H100.", "relaxations with a learned potential, and not DFT, 2 runs (80 to 93 atoms): 1 to 2 s each on one shared H100.", "rev-vdW-DF2 relaxation of a slab in our DFT code, 8 runs (80 to 93 atoms): 59 to 1,232 s each on 16 vCPUs (AMD EPYC, Intel Xeon).", "rev-vdW-DF2 single point on a slab in our DFT code, with a search for lower electronic states, 5 runs (80 to 93 atoms): 101 to 769 s each on 16 vCPUs (AMD EPYC, Intel Xeon).", "a search for a fragment's poses with the learned potential PET-MAD (85 atoms): 787 s on 16 vCPUs (AMD EPYC).", "a search for a fragment's poses among spectators with the learned potential PET-MAD (93 atoms): 1,212 s on 16 vCPUs (Intel Xeon).", "r²SCAN+rVV10 single point on a slab in our DFT code, with a search for lower electronic states, 3 runs (80 to 93 atoms): 239 to 362 s each on 16 vCPUs (Intel Xeon).", "optB88-vdW single point on a slab in our DFT code, with a search for lower electronic states, 3 runs (80 to 93 atoms): 53 to 81 s each on 16 vCPUs (AMD EPYC, Intel Xeon).", "RPBE single point on a slab in our DFT code, with a search for lower electronic states, 3 runs (80 to 93 atoms): 49 to 149 s each on 16 vCPUs (AMD EPYC, Intel Xeon).", "rev-vdW-DF2 force constants of an adsorbate by finite differences in our DFT code, 3 runs (93 atoms): 602 to 841 s each on 16 vCPUs (AMD EPYC, Intel Xeon).", "rev-vdW-DF2 relaxation with a molecule's height held in our DFT code, with the learned potential PET-MAD choosing the steps, 2 runs (93 atoms): 135 to 139 s each on 16 vCPUs (AMD EPYC, Intel Xeon)."]}